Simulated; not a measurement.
{"formula": "CdInSbS", "space_group": "R3m", "property": "Seebeck coefficient against doping and temperature", "of": {"carriers": "electrons"}, "method": {"name": "Boltzmann equation at a constant relaxation time, on r²SCAN's bands with spin–orbit coupling and without rVV10", "program": "The DFT code and BoltzTraP2 26.3.1", "known_error": "In our tests on six undoped semimetals at 300 K, it had the wrong sign in four, and missed the measured coefficients by 9 to 177 μV/K. In later tests with the DFT code on ScAs and WSi₂, whose bands overlap by over 1 eV, it had the right signs, and missed their small coefficients by up to 7 μV/K. In our tests on 18 doped crystals with gaps under 1 eV in r²SCAN, it missed 76 measured coefficients by 24 μV/K in the median, and nine in ten by under 100."}, "notes": ["BoltzTraP2 interpolated the bands from 158 k-points that symmetry leaves distinct, and misses further points near the edges by about 1 meV.", "Each mass is that of one parabolic band with as many electrons and the same conductivity or Seebeck coefficient. Those are of the electrons alone, and count the undoped crystal's own among them.", "The values without an axis are for grains of all orientations side by side.", "While one sign of carrier conducts, the coefficient depends on how the relaxation time changes with energy, and not on its length. The second set of values has scattering in proportion to the density of states, which in doped crystals missed measurements by more, nearly always falling short, and sometimes had the wrong sign.", "Doping only moves the Fermi level in the static crystal's bands, which is crude at 10²¹ per cm³. Phonon drag and polarons are left out, and whether the crystal can be so doped or so heated isn't calculated."], "caution": "Some of these results are doubtful; see the notes after them.", "values": {"net_doping_per_cm3": [1e+18, 1e+19, 1e+20, 1e+21], "seebeck_coefficient_microvolt_per_K": {"300 K": [25, -95, -33, null], "600 K": [10, -37, -65, null], "900 K": [-3, -27, -86, null]}, "seebeck_coefficient_with_scattering_by_density_of_states_microvolt_per_K": {"300 K": [1, -77, -14, null], "600 K": [-56, -73, -33, null], "900 K": [-71, -76, -49, null]}, "seebeck_coefficient_by_axis_microvolt_per_K": {"a": {"300 K": [65, -67, -33, null], "600 K": [60, 9, -65, null], "900 K": [48, 23, -83, null]}, "c": {"300 K": [-109, -152, -32, null], "600 K": [-145, -148, -64, null], "900 K": [-158, -154, -92, null]}}, "conductivity_over_relaxation_time_1e18_per_ohm_m_s": {"300 K": [1.1, 1.3, 10, null], "600 K": [2.7, 2.8, 10, null], "900 K": [4.6, 4.7, 9.9, null]}, "conductivity_over_relaxation_time_by_axis_1e18_per_ohm_m_s": {"a": {"300 K": [1.2, 1.3, 9.2, null], "600 K": [3.1, 3.0, 9.0, null], "900 K": [5.2, 5.1, 9.1, null]}, "c": {"300 K": [0.73, 1.3, 12, null], "600 K": [2.0, 2.5, 12, null], "900 K": [3.5, 3.9, 12, null]}}, "undoped_seebeck_coefficient_microvolt_per_K": {"300 K": 41, "600 K": 15, "900 K": -1}, "undoped_seebeck_coefficient_with_scattering_by_density_of_states_microvolt_per_K": {"300 K": 8, "600 K": -54, "900 K": -71}, "undoped_seebeck_coefficient_by_axis_microvolt_per_K": {"a": {"300 K": 79, "600 K": 65, "900 K": 51}, "c": {"300 K": -95, "600 K": -143, "900 K": -158}}, "undoped_conductivity_over_relaxation_time_1e18_per_ohm_m_s": {"300 K": 1.1, "600 K": 2.7, "900 K": 4.6}, "undoped_conductivity_over_relaxation_time_by_axis_1e18_per_ohm_m_s": {"a": {"300 K": 1.3, "600 K": 3.1, "900 K": 5.2}, "c": {"300 K": 0.7, "600 K": 1.9, "900 K": 3.4}}, "undoped_carriers_of_each_sign_per_cm3": {"300 K": 4.2e+18, "600 K": 1.3e+19, "900 K": 2.5e+19}, "fermi_level_above_the_conduction_band_bottom_eV": {"300 K": [-0.02, 0.01, 0.23, null], "600 K": [-0.01, 0.01, 0.23, null], "900 K": [0.01, 0.03, 0.21, null]}, "conductivity_mass_in_electron_masses": {"300 K": [0.31, 0.29, 0.28, null], "600 K": [0.27, 0.27, 0.28, null], "900 K": [0.28, 0.28, 0.29, null]}, "seebeck_mass_in_electron_masses": {"300 K": [0.44, 0.4, 0.24, null], "600 K": [0.31, 0.3, 0.24, null], "900 K": [0.27, 0.27, 0.25, null]}, "highest_power_factor_over_relaxation_time_1e10_W_per_m_K2_s": {"300 K": 2.5, "600 K": 4.6, "900 K": 7.6}, "doping_at_that_power_factor_per_cm3": {"300 K": 2e+19, "600 K": 6e+19, "900 K": 1e+20}, "seebeck_coefficient_at_that_power_factor_microvolt_per_K": {"300 K": -99, "600 K": -84, "900 K": -80}, "with_a_coefficient_of_at_least_100_microvolt_per_K": {"highest_power_factor_over_relaxation_time_1e10_W_per_m_K2_s": {"300 K": 2.5}, "doping_at_that_power_factor_per_cm3": {"300 K": 2e+19}, "seebeck_coefficient_at_that_power_factor_microvolt_per_K": {"300 K": -101}}, "gap_of_these_bands_eV": 0.01}, "structure": {"cell": {"a": 4.421, "c": 21.256}, "sites": [["Cd", "3a", 0, 0, 0], ["In", "3a", 0, 0, 0.4879], ["Sb", "3a", 0, 0, 0.869], ["S", "3a", 0, 0, 0.3689]], "relaxed_in": "r²SCAN+rVV10", "starting_structure": "a guess, made by putting other elements into a structure that a learned potential had relaxed, and scaling its cell"}, "ground_state": {"method": "r²SCAN+rVV10", "program": "dft", "energy_above_hull_meV_per_atom": 70, "magnetic_order": "none"}, "notes_on_the_results": {"notes": ["The undoped crystal's own electrons and holes change the coefficient by 10 μV/K or more up to 10¹⁹ per cm³ at 300 K, up to 10¹⁹ at 600 K and up to 10²⁰ at 900 K, and the second set's often at heavier doping and lower temperature too. Those values, of which some even have their sign reversed, hang on the gap, and on giving electrons and holes the same relaxation time. r²SCAN usually makes a gap too narrow. HSE06 gives these bands a gap of 0.04 eV.", "The bands have next to no gap or overlap, against a gap or overlap of under 0.05 eV without spin–orbit coupling. A narrow gap or an overlap can change much with the method, and these results with it.", "Within 0.3 eV of their bottom, the conduction bands have minima at Γ (one valley).", "If the real crystal has a gap, even HSE06 may leave it too narrow or closed, since the structure was relaxed without one, which can move the bonds that set it.", "The undoped values hang on the gap, and the coefficient above all on the assumption that electrons and holes have the same relaxation time. At 600 K the two sets disagree even in its sign, so the bands alone don't settle it.", "A null Seebeck coefficient at one doping is where the Fermi level would lie over 0.5 eV beyond the gap, which wasn't calculated.", "The highest power factor is sought among the dopings of 10¹⁷ to 10²¹ per cm³ that give the coefficient the carriers' own sign, and leave the Fermi level within 0.5 eV of the gap. At 300, 600 and 900 K its coefficient is under 100 μV/K in size, so the carriers' own conduction of heat would leave a poor thermoelectric.", "The remaining notes are on the crystal's structure and ground state.", "The ground state's bands, in r²SCAN+rVV10, touch or overlap only slightly, and that functional can close a real gap."]}, "run_times": {"this_property": ["r²SCAN single point, 2 runs (4 atoms): 6 s (108 k-points) and 28 s (2,048 k-points) on 4 vCPUs (AMD EPYC).", "r²SCAN single point with band energies, 2 runs (4 atoms, 392 k-points): 9 s (bands at 3 k-points) and 20 s (bands at 213 k-points) on 4 vCPUs (AMD EPYC).", "r²SCAN single point with band energies (4 atoms, 392 k-points, bands at 663 k-points): 11 s on 16 vCPUs (AMD EPYC).", "r²SCAN+SOC single point with band energies, 4 runs (4 atoms, 500 k-points): from 10 s (bands at 42 k-points) to 14 s (bands at 54 k-points) on 16 vCPUs (AMD EPYC), summing to 48 s.", "BoltzTraP2, band interpolation and Boltzmann transport (4 atoms, 6 bands, 158 irreducible k-points): 15 s on 4 vCPUs (AMD EPYC).", "BoltzTraP2, band interpolation and search for valleys (4 atoms, 6 bands, 158 irreducible k-points): 12 s on 4 vCPUs (AMD EPYC).", "Together these used 22 vCPU-minutes."]}}